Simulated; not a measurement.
{"formula": "VRhZn", "space_group": "P4/nmm", "property": "electric field gradients and quadrupole couplings", "method": {"name": "r²SCAN", "program": "dft", "known_error": "In our tests on 74 crystals, 83 quadrupole couplings of various elements lay typically 10% from the measured ones, and within 25% four times in five, though small ones can be far off."}, "notes": ["The gradients are for atoms at rest. Vzz is the tensor's principal value of largest size. A coupling is the size of eQVzz/h, for the isotope's tabulated quadrupole moment Q (Stone, IAEA, INDC(NDS)-0833, 2021)."], "caution": "Some of these results are doubtful; see the notes after them.", "structure": {"origin_choice": 2, "cell": {"a": 2.972, "c": 9.097}, "sites": [["V", "2c", 0.25, 0.25, 0.0837], ["Rh", "2c", 0.25, 0.25, 0.7579], ["Zn", "2c", 0.25, 0.25, 0.4162]], "relaxed_in": "r²SCAN", "starting_structure": "a guess, made by putting other elements into another crystal's structure, and relaxing or resizing it with learned potentials"}, "values": {"sites": {"V": {"Vzz_1e21_V_per_m2": 0.69, "asymmetry": 0.0, "Vzz_axis": "along c", "isotope": "51V", "quadrupole_coupling_size_MHz": 0.864, "highest_NQR_line_MHz": 0.185}, "Rh": {"Vzz_1e21_V_per_m2": -5.25, "asymmetry": 0.0}, "Zn": {"Vzz_1e21_V_per_m2": -1.05, "asymmetry": 0.0, "isotope": "67Zn", "quadrupole_coupling_size_MHz": 3.11, "highest_NQR_line_MHz": 0.932}}}, "ground_state": {"method": "r²SCAN", "program": "dft", "energy_above_hull_meV_per_atom": 6, "magnetic_order": "none"}, "notes_on_the_results": {"notes": ["By Löwdin's projections, V's d orbitals hold 3.91 electrons, and dxy + dx²−y² − (dxz + dyz)/2 − dz² is +0.01, with z along the axis of Vzz. These counts move charge from anions to cations, so they compare only between sites with like neighbours, and to about 0.03 electron. A positive imbalance makes Vzz more positive, but uneven p orbitals, which aren't counted, often outweigh it.", "At Rh and Zn, a coarser mesh of k-points may change the gradient by up to a quarter, or by 0.04 × 10²¹ V/m² where it is small."]}, "run_times": {"this_property": ["r²SCAN single point with electric field gradients (6 atoms, 4,704 k-points): 14 s on 16 vCPUs (AMD EPYC).", "r²SCAN single point with electric field gradients (6 atoms, 2,250 k-points): 23 s on 4 vCPUs (AMD EPYC).", "r²SCAN single point (6 atoms, 1,152 k-points): 16 s on 4 vCPUs (AMD EPYC).", "Together these used 6.3 vCPU-minutes."]}}